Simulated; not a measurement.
{"formula": "MgAu2Al", "space_group": "P4/mmm", "property": "relaxed structure and formation energy", "method": {"name": "r²SCAN", "program": "our DFT code", "known_error": "On alloys and other crystals with few anions or none in our tests, it missed measured formation enthalpies by 0.05 eV per atom and volumes by 1.5% on average. Its competing phases and elements may have used any of our builds. Put on one zero, their energies agreed within 0.13 meV per atom in nine of ten, but about one magnetic run in fifty ended in another state."}, "notes": ["A learned potential took the relaxation's first steps, and DFT finished it. No distortion of lower symmetry was looked for, except any that an order of spins or orbitals brings, so the crystal may be unstable against one.", "The values with spin–orbit coupling rest on a further run, with no atom moved. All the others leave it out. In our tests on six compounds, our DFT code and VASP differed by 0.01 eV per atom on average in the coupling's effect on the formation energy.", "The hull is built from a list of measured and predicted phases of these elements, in the same method. Most of those were relaxed by a learned potential and then loosely by DFT, which in a few left the potential's cell as it was.", "In our tests the cohesive energies of 22 transition metals missed by 0.4 eV per atom on average, and a compound carries its elements' errors in proportion.", "The states at the Fermi level are averaged over about 0.1 eV.", "The formation energy is relative to hcp Mg, fcc Au and fcc Al."], "caution": "Some of these results are doubtful; see the notes after them.", "values": {"formation_energy_eV_per_atom": -0.475, "energy_above_hull_meV_per_atom": 57, "cohesive_energy_eV_per_atom": 3.51, "band_gap_eV": 0.0, "states_at_fermi_level_per_eV_per_atom": 0.25, "unenhanced_sommerfeld_coefficient_mJ_per_K2_per_mol_of_atoms": 0.59, "density_g_per_cm3": 11.12, "volume_Å3_per_atom": 16.63, "magnetic_order": "none", "formation_energy_with_spin_orbit_eV_per_atom": -0.492, "band_gap_with_spin_orbit_eV": 0.0, "states_at_fermi_level_with_spin_orbit_per_eV_per_atom": 0.25, "dimensions_of_bonding": 3, "is_polar": false, "nearest_neighbours_Å": {"Au–Al": 2.79, "Mg–Au": 2.79}, "neighbours": {"Mg": "8 Au at 2.79 Å and 4 Al at 3.18 Å", "Au": "4 Mg at 2.79 Å, 4 Al at 2.79 Å and 4 Au at 3.18 Å", "Al": "8 Au at 2.79 Å and 4 Mg at 3.18 Å"}, "shortest_distances_of_other_pairs_Å": {"Mg–Mg": 3.28, "Al–Al": 3.28}, "lowest_mixture_of_other_formulas": [{"formula": "MgAu", "space_group": "Pm-3m", "share_of_atoms": 0.357, "formation_energy_eV_per_atom": -0.61, "structure_is_from": "the Materials Project"}, {"formula": "AuAl2", "space_group": "Fm-3m", "share_of_atoms": 0.321, "formation_energy_eV_per_atom": -0.483, "structure_is_from": "the Materials Project"}, {"formula": "Mg2Au6Al", "space_group": "P4_2/mnm", "share_of_atoms": 0.321, "formation_energy_eV_per_atom": -0.443, "structure_is_from": "Alexandria"}], "energy_above_that_mixture_meV_per_atom": 40}, "structure": {"cell": {"a": 4.501, "c": 3.283}, "sites": [["Mg", "1a", 0, 0, 0], ["Au", "2e", 0, 0.5, 0.5], ["Al", "1c", 0.5, 0.5, 0]], "relaxed_in": "r²SCAN", "before_relaxation": {"source": "a calculated one from the Alexandria database", "space_group": "P4/mmm", "cell": {"a": 4.537, "c": 3.324}, "sites": [["Mg", "1a", 0, 0, 0], ["Au", "2e", 0, 0.5, 0.5], ["Al", "1c", 0.5, 0.5, 0]]}}, "notes_on_the_results": {"notes": ["The crystal lies 57 meV per atom above another structure of this formula, one built by analogy with a form of MgAu₂Ga, in space group P6_3/mmc. That structure has a formation energy of −0.532 eV per atom and 17.9 Å³ per atom, and is listed with 8 atoms in its primitive cell. On its own mesh of k-points, that structure's gap is zero in r²SCAN.", "No lower state came from starting with parallel spins."]}, "run_times": {"relaxation_and_ground_state": ["The learned potential PET-MAD, first guess at the structure, which DFT may not use (4 atoms): 9 s on 4 vCPUs (AMD EPYC).", "Our DFT code, r²SCAN single point, 4 runs (4 atoms): from 4 s (448 k-points, light settings) to 8 s (448 k-points, spin-polarised, light settings) on 4 vCPUs (AMD EPYC), summing to 22 s.", "Our DFT code, r²SCAN relaxation (4 atoms, 588 k-points, 6 steps): 11 s on 4 vCPUs (AMD EPYC).", "Our DFT code, r²SCAN relaxation (4 atoms, 3,146 k-points, 10 steps): 15 s on 16 vCPUs (AMD EPYC).", "Our DFT code, r²SCAN single point with band energies (4 atoms, 648 k-points, bands at 312 k-points): 8 s on 4 vCPUs (AMD EPYC).", "Our DFT code, r²SCAN single point with density of states (4 atoms, 2,662 k-points): 13 s on 4 vCPUs (AMD EPYC).", "Our DFT code, r²SCAN+SOC single point with density of states (4 atoms, 2,662 k-points): 16 s on 16 vCPUs (AMD EPYC).", "Together these used 12 vCPU-minutes."]}}